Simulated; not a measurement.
{"formula": "Hf2CoIr2CuGa2", "space_group": "P-4m2", "property": "Mössbauer parameters", "of": {"nucleus": "193Ir"}, "method": {"name": "r²SCAN", "program": "dft", "known_error": "These runs use the DFT code's usual PAW data, as the ground state did."}, "notes": ["The hyperfine field rests on the calculated magnetic order, leaves out its orbital and dipolar parts, which can be as large, and isn't given as a value. It has hardly been tested at this nucleus, and may be several times off.", "Spin–orbit coupling is left out, which can move the gradients at and beside Hf and Ir. In our tests it moved some heavy elements' by next to nothing, and Bi's in Bi₂Se₃ by over half.", "The gradients are those of the magnetic state, whose order, uneven filling of the orbitals or slight distortion can give a site a gradient or an asymmetry that the structure's symmetry forbids.", "The remaining notes are on the crystal's structure and ground state.", "r²SCAN puts the magnetic metals Cr, Fe and Co too low in energy beside many of their compounds, so one that has been made can seem unstable, most of all where that element is among its competing phases.", "r²SCAN can give a metal moments that are too large, or that the real one lacks, and can choose the wrong order."], "caution": "Some of these results are doubtful; see the notes after them.", "structure": {"cell": {"a": 4.396, "c": 6.245}, "sites": [["Hf", "2g", 0, 0.5, 0.2478], ["Co", "1a", 0, 0, 0], ["Ir", "1b", 0.5, 0.5, 0], ["Ir", "1d", 0, 0, 0.5], ["Cu", "1c", 0.5, 0.5, 0.5], ["Ga", "2g", 0, 0.5, 0.7531]], "relaxed_in": "r²SCAN", "starting_structure": "a calculated one from the Open Quantum Materials Database"}, "values": {"sites": {"Ir1": {"isomer_shift_mm_per_s": 0.97, "quadrupole_splitting_mm_per_s": 0.53, "Vzz_1e21_V_per_m2": 3.44, "asymmetry": 0, "Vzz_axis": "along c", "contact_hyperfine_field_T": null}, "Ir2": {"isomer_shift_mm_per_s": 0.95, "quadrupole_splitting_mm_per_s": -0.52, "Vzz_1e21_V_per_m2": -3.34, "asymmetry": 0, "Vzz_axis": "along c", "contact_hyperfine_field_T": null}}, "mean_isomer_shift_mm_per_s": 0.96}, "ground_state": {"method": "r²SCAN", "program": "dft", "energy_above_hull_meV_per_atom": 61, "magnetic_order": "antiferromagnetic"}, "notes_on_the_results": {"notes": ["The parameters are for atoms at rest. Velocities are for the γ ray of 73 keV. The splitting has the sign of eQVzz, for the ground level's tabulated quadrupole moment Q of +751 mb (Stone, IAEA, INDC(NDS)-0833, 2021). A site's number counts its element's sites in the structure's order.", "At Ir1, a coarser mesh of k-points changes the quadrupole splitting by 0.03 mm/s.", "At Ir1 the calculation gives a contact hyperfine field of zero.", "At Ir2 the calculation gives a contact hyperfine field of size 28.0 T.", "By Löwdin's projections in the DFT code, Ir1's d orbitals hold 8.04 electrons, and dxy + dx²−y² − (dxz + dyz)/2 − dz² is −0.04, with z along the axis of Vzz; Ir2's d orbitals hold 8.08 electrons, and dxy + dx²−y² − (dxz + dyz)/2 − dz² is +0.05, with z along the axis of Vzz. These counts move charge from anions to cations, so they compare only between sites with like neighbours, and to about 0.03 electron. A positive imbalance makes Vzz more positive, but uneven p orbitals, which aren't counted, often outweigh it.", "The isomer shift is against Ir metal, from the density at the nucleus by a straight line that is fitted to the measured shifts of 7 sites. So few sites make the known error itself unsure, and five of them are complex ions, which we calculated in salts of our own choice."]}, "run_times": {"this_property": ["r²SCAN single point with electric field gradients (16 atoms, 768 k-points, spin-polarised): 4.2 min on 16 vCPUs (Intel Xeon).", "r²SCAN single point with electric field gradients on a coarser k-mesh as a check (16 atoms, 360 k-points, spin-polarised): 5.3 min on 4 vCPUs (Intel Xeon).", "r²SCAN single point (16 atoms, 360 k-points, spin-polarised): 2.2 min on 16 vCPUs (AMD EPYC).", "Together these used 2.1 vCPU-hours."]}}